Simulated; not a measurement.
{"formula": "BaCuF5", "space_group": "Imma", "property": "magnetic ordering temperature, exchange couplings and magnons", "method": {"name": "r²SCAN fit to collinear orders' energies, with a classical Monte Carlo", "program": "The DFT code and UppASD 6.0.2", "known_error": "Our tests had too few crystals with such spins to give its error."}, "notes": ["The couplings are from the energies of collinear orders, with the relaxed crystal held. 14 runs were made, in cells of up to 28 atoms. The k-meshes have 27 to 45 points.", "The Curie–Weiss temperature is much rougher than an ordering temperature, and can have the wrong sign where couplings compete.", "With the same couplings, quantum spins S would have mean-field and Curie–Weiss temperatures (S + 1)/S times as large as these classical ones.", "The remaining notes are on the crystal's structure and ground state.", "r²SCAN can choose the wrong magnetic order, or give one to a crystal that really has none."], "caution": "Some of these results are doubtful; see the notes after them.", "structure": {"cell": {"a": 7.636, "b": 7.498, "c": 7.449}, "sites": [["Ba", "4e", 0, 0.25, 0.4646], ["Cu", "4a", 0, 0, 0], ["F", "4e", 0, 0.25, 0.0639], ["F", "8f", 0.245, 0, 0], ["F", "8h", 0, 0.0433, 0.7535]], "relaxed_in": "r²SCAN", "starting_structure": "a calculated one from the Alexandria database"}, "values": {"neel_temperature_K": null}, "ground_state": {"method": "r²SCAN", "program": "dft", "energy_above_hull_meV_per_atom": 48, "magnetic_order": "antiferromagnetic"}, "notes_on_the_results": {"notes": ["This fit gave KCuF₃ five times its measured temperature, so with spins on Cu none of the figures below is given as a value.", "They are fitted to E = −Σ J e·e over pairs of unit vectors, so a positive J favours parallel spins. There are 6 couplings, out to 7.5 Å, which take in those of longer bonds. Of the couplings, 3 are too small to tell from none, and taken as none. The fit misses the energies by 0.13 meV per spin, where those energies span 100 meV per spin. The spins are Cu 2.0 μB, by the orders' net moments.", "The chief couplings in meV, each with the first atom's number of such neighbours and how their spins lie: Cu–Cu −49.6 (2 at 3.75 Å, opposed), −0.7 (4 at 5.33 Å, opposed), −1.8 (2 at 7.50 Å, parallel).", "All of one atom's couplings add up to: Cu +98.6 meV. In such a sum each counts as positive where it favours this order. In the model, parallel spins lie 102 meV per spin above this order, with the structure held.", "In the model this order is stable against every small turn, so no spiral, canting or other order lies lower.", "In a classical Monte Carlo (UppASD) it orders at 86 K, against 381 K in mean field. The Curie–Weiss temperature is −409 K for these classical spins.", "Magnons, by UppASD's linear spin-wave theory without anisotropy: their band is 95 meV wide, and long waves travel at 53 km/s in the fastest direction and 9.8 in the slowest.", "The remaining notes are on the crystal's structure and ground state.", "Another structure of this formula, one built by analogy with a form of CuMgF₅, in space group P-1, lies 24 meV per atom below the crystal.", "Without a U, the gap in r²SCAN of a compound with moments on an open d shell can be several times too narrow."]}, "run_times": {"this_property": ["r²SCAN single point, 5 runs (spin-polarised): from 13 s (14 atoms, 45 k-points) to 22 s (28 atoms, 3×3×3 k-mesh) on 4 vCPUs (AMD EPYC), summing to 87 s.", "r²SCAN single point, 9 runs (28 atoms, 30 k-points, spin-polarised): 8 to 17 s each on 16 vCPUs, summing to 1.9 min.", "UppASD, classical Heisenberg Monte Carlo temperature scan with the model's ground state and spin waves (2 spins and 8 couplings per cell, supercells of some thousands of spins): 18 s on 16 vCPUs (AMD EPYC).", "Together these used 40 vCPU-minutes."]}}